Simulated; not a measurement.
{"formula": "ZrAgAu", "space_group": "P-6m2", "property": "Bader charges", "method": {"name": "r²SCAN, with Bader's analysis of the density", "program": "our DFT code", "known_error": "In our tests on over 100 crystals, our DFT code's and VASP's mean charges of an element differed by 0.01 e in the median, and by about 0.3 e at most, in perchlorates, where our DFT code's match a calculation with all the electrons."}, "notes": ["A Bader charge is not an oxidation state: in a salt it's usually smaller, and in an alloy it also counts how the atoms share the space.", "Our own script averages the atoms' charges, and gives any maximum of the density on a bond between two like atoms of a non-metal or metalloid to those atoms.", "Electrons between the atoms, as in an electride, count as an atom's unless the density has a maximum there.", "The values leave out spin–orbit coupling."], "structure": {"cell": {"a": 4.724, "c": 2.874}, "sites": [["Zr", "1a", 0, 0, 0], ["Ag", "1d", "1/3", "2/3", 0.5], ["Au", "1f", "2/3", "1/3", 0.5]], "relaxed_in": "r²SCAN", "starting_structure": "a calculated one from the Alexandria database"}, "values": {"mean_charges_e": {"Zr": 1.39, "Ag": -0.43, "Au": -0.96}, "mean_basin_volumes_Å3": {"Zr": 15.1, "Ag": 18.6, "Au": 21.9}}, "ground_state": {"method": "r²SCAN", "program": "our DFT code", "energy_above_hull_meV_per_atom": 65, "magnetic_order": "none"}, "run_times": {"this_property": ["Our DFT code, r²SCAN single point with Bader charges (3 atoms, 4,508 k-points): 20 s on 4 vCPUs (Intel Xeon)."]}}